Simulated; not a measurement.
{"formula": "BaSi7P10", "space_group": "P1", "property": "point defect", "of": {"defect": "As on Si's site", "site": ["Si", "1a", 0.4145, 0.2986, 0.7394]}, "method": {"name": "DD-RSH-CAM supercell at one k-point, with the atoms held where r²SCAN left them after a search in PBEsol, and corrected for its size", "program": "VASP 6.6.1, with our DFT code for the band gap and the permittivities, and pydefect 0.10.1 for the correction", "known_error": "Seventeen donors' levels were 0.19 eV from measured ones on average, but the six deeper than 0.1 eV were 0.4 off and the worst 1.7."}, "notes": ["Only the nearest neighbours are listed, so longer bonds may be left out."], "caution": "Some of these results are doubtful; see the notes after them.", "structure": {"cell": {"a": 6.218, "b": 8.157, "c": 8.203, "alpha": 106.8, "beta": 98.75, "gamma": 105.32}, "sites": [["Ba", "1a", -0.002, 0.0011, 0.0004], ["Si", "1a", 0.0407, 0.825, 0.4482], ["Si", "1a", 0.2354, 0.586, 0.0878], ["Si", "1a", 0.4145, 0.2986, 0.7394], ["Si", "1a", 0.4861, 0.6427, 0.5236], ["Si", "1a", 0.5692, 0.0114, 0.3634], ["Si", "1a", 0.6651, 0.3833, 0.1722], ["Si", "1a", 0.9463, 0.4645, 0.6196], ["P", "1a", 0.1008, 0.3566, 0.8182], ["P", "1a", 0.2087, 0.7265, 0.6459], ["P", "1a", 0.2784, 0.092, 0.4575], ["P", "1a", 0.3527, 0.4327, 0.2535], ["P", "1a", 0.4493, 0.8453, 0.0837], ["P", "1a", 0.5436, 0.1678, 0.9136], ["P", "1a", 0.6659, 0.554, 0.7262], ["P", "1a", 0.7554, 0.9069, 0.5576], ["P", "1a", 0.8352, 0.255, 0.3486], ["P", "1a", 0.9178, 0.6393, 0.1659]], "relaxed_in": "r²SCAN", "starting_structure": "a calculated one from the Open Quantum Materials Database"}, "values": {"host_band_gap_eV": 1.38, "stable_charges": [1, 0], "transition_levels": [{"charges": "+1/0", "above_valence_band_eV": null, "below_conduction_band_eV": null}]}, "ground_state": {"method": "r²SCAN", "program": "our DFT code", "energy_above_hull_meV_per_atom": 0, "magnetic_order": "none"}, "notes_on_the_results": {"notes": ["Charges from +1 to −1 were calculated, in a supercell of 54 atoms whose images lie 9.6 Å apart. There, at one mean-value k-point, away from Γ, VASP relaxed 14 defect structures with PBEsol, and then, with r²SCAN, the best at each charge that the defect held. A relaxation stops, often at its first step in the second functional, once it is predicted to gain under 4 meV more in the first or 8 meV in the second, and that gain is counted. One that runs out of steps may have up to 50 meV left. The size correction (after Kumagai and Oba) uses a static permittivity of 13.2 to 14.4 by axis. Of three sites it is on the one that is lowest at a charge of +1, by 0.07 and 0.27 eV in PBEsol. Its other charges were started only there, and on another site its levels may differ. Of the seven sites that Si has, only three were calculated.", "VASP then ran DD-RSH-CAM on two of the defect's structures and on the perfect cell, with the atoms held. Those are the states that were stable in r²SCAN or might become so, and the hybrid hasn't tested any other charge. The valence-band top is the perfect cell's highest level, moved by r²SCAN's step from its k-point to the true top, and the gap of 1.4 eV is DD-RSH-CAM's by our DFT code. DD-RSH-CAM's share of exact exchange falls from 100% at short range to 10% at long range, which is the inverse of the crystal's electronic permittivity, and is half way between at 0.4 Å.", "A carrier is widely spread in the hybrid. In so small a cell its exchange with itself and the size correction then make its level too deep, so that isn't settled.", "As the Fermi level rises through the gap, the defect's charge goes from +1 to 0. (+1/0) isn't settled, and came out 1.09 eV above the valence-band top and 0.29 eV below the conduction-band bottom. No negative state was found to be stable in the gap.", "Counting from the valence-band top, the study from r²SCAN's energies, in HSE06's gap of 1.4 eV, has (+1/0) at 1.13 eV. That puts (+1/0) 0.25 eV below HSE06's conduction-band bottom.", "At a charge of +1, it has 4 P at 2.32 to 2.39 Å, where Si had 4 P at 2.19 to 2.30 Å. At a charge of 0, with one unpaired electron and 51% of the atoms' spin on two P and one As, it has 4 P at 2.37 to 2.50 Å, where Si had 4 P at 2.19 to 2.30 Å.", "At a charge of 0 a carrier has a wide orbital, which in so small a cell gains up to 0.18 eV too much by exchange with itself, so it may be bound that much less.", "The remaining notes are on the crystal's structure and ground state.", "At its size, the gap in r²SCAN is typically 20 to 40% too narrow, by our tests, and can be under half the real one."]}, "run_times": {"this_property": ["Our DFT code, r²SCAN DFPT permittivity and Born charges with their ground state (18 atoms, 80 k-points, further k-points of its own for the field's response): 85 s on 16 vCPUs (AMD EPYC).", "Our DFT code, RPA@r²SCAN dielectric matrix at one q-point with its ground state (18 atoms, 2 k-points, 1,553 empty bands, 150 eV screening cutoff): 39 s on 16 vCPUs (AMD EPYC).", "Our DFT code, DD-RSH-CAM single point (18 atoms, 45 k-points): 3.4 min on 32 vCPUs (AMD EPYC).", "Our DFT code, DD-RSH-CAM's screened stand-in single point with band energies (18 atoms, 45 k-points, bands at 5 k-points): 4.2 min on 32 vCPUs (AMD EPYC).", "Our DFT code, r²SCAN single point (18 atoms, 36 k-points): 16 s on 4 vCPUs (AMD EPYC).", "Our DFT code, HSE06 single point with band energies (18 atoms, 45 k-points, bands at 5 k-points): 11 min on 32 vCPUs (AMD EPYC).", "Our DFT code, r²SCAN single point with band energies (18 atoms, 60 k-points, bands at 4 k-points): 9 s on 16 vCPUs (AMD EPYC).", "Our DFT code, r²SCAN DFPT Γ-point phonons, permittivity and Born charges with their ground state (18 atoms, 80 k-points, further k-points of its own for the field's response): 3.5 min on 16 vCPUs (AMD EPYC).", "pydefect, finite-size charge corrections, 14 runs: 2 to 3 s each on 4 vCPUs, summing to 31 s.", "Its runs, timed or not, include those on the perfect crystal, and the semilocal search for the defect's structures."]}}